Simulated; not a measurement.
{"formula": "Ga2S3", "space_group": "Cc", "property": "point defect", "of": {"defect": "F on S's site", "site": ["S", "4a", 0.202, 0.0894, 0.6343]}, "method": {"name": "r²SCAN supercell at one k-point, searched from several starting structures in PBEsol, corrected for its size, and set against HSE06's band edges", "program": "VASP 6.6.1, with our DFT code for the band edges and the permittivity, and pydefect 0.10.1 for the correction", "known_error": "Twenty donors' levels were 0.15 eV from measured ones on average, but the seven deeper than 0.1 eV were 0.4 off and the worst 1.4; formation energies were 0.5 eV off for Schottky and Frenkel pairs, nearly all in halides, and a like calculation of neutral oxygen vacancies was 0.8 eV off."}, "notes": ["The remaining notes are on the crystal's structure and ground state.", "The gap in r²SCAN is typically 20 to 30% too narrow, by our tests."], "caution": "Some of these results are doubtful; see the notes after them.", "structure": {"cell": {"a": 11.254, "b": 6.459, "c": 7.059, "beta": 121.07}, "sites": [["Ga", "4a", 0, 0.0663, 0], ["Ga", "4a", 0.159, 0.4024, 0.4902], ["S", "4a", 0.0304, 0.4128, 0.1076], ["S", "4a", 0.202, 0.0894, 0.6343], ["S", "4a", 0.3631, 0.4129, 0.117]], "relaxed_in": "r²SCAN", "starting_structure": "a measured one from the Crystallography Open Database"}, "values": {"host_band_gap_eV": 2.94, "stable_charges": [1, -1], "transition_levels": [{"charges": "+1/-1", "above_valence_band_eV": 1.87, "below_conduction_band_eV": 1.08}], "formation_energy_with_fermi_level_at_valence_band_top_eV": {"+1": -0.64, "0": 1.5, "-1": 3.09, "-2": 6.24, "-3": 9.13}, "formation_energy_with_fermi_level_in_mid_gap_eV": 0.83, "growth_for_these_energies": {"favours_the_defect": "most", "chemical_potentials_from_elements_at_0_K_eV": {"F": -3.67, "S": -0.95}, "in_equilibrium_with": ["solid GaF₃ from the Materials Project", "solid GaS from the Materials Project"]}}, "ground_state": {"method": "r²SCAN", "program": "our DFT code", "energy_above_hull_meV_per_atom": 0, "magnetic_order": "none"}, "notes_on_the_results": {"notes": ["Charges from +1 to −3 were calculated, in a supercell of 50 atoms whose images lie 9.7 Å apart. There, at one mean-value k-point, away from Γ, VASP relaxed 20 defect structures with PBEsol, and then, with r²SCAN, the best at each charge that the defect held. A relaxation stops, often at its first step in the second functional, once it is predicted to gain under 4 meV more in the first or 8 meV in the second, and that gain is counted. One that runs out of steps may have up to 50 meV left. The size correction (after Kumagai and Oba) uses a static permittivity of 7.8 to 11.7 by axis. Of three sites it is on the one that is lowest at a charge of +1, by 0.19 and 0.95 eV in PBEsol. Its other charges were started only there, and on another site its levels may differ.", "Aligned by the mean electrostatic potential, HSE06's valence-band top lies 0.42 eV below r²SCAN's, and its conduction-band bottom 0.20 eV above r²SCAN's, whose gap is 2.33 eV with the supercell's settings. Unless it is said below, a deep level stays put while those edges move, so its depth changes by that edge's shift.", "The level (+1/−1) takes more than one electron at once (negative U), and there the charge 0 lies 0.28 eV higher.", "At a charge of +1, it has 2 Ga at 1.95 Å, where S had 2 Ga at 2.20 Å, and lies 0.8 Å off the site. At a charge of −1, it has 1 Ga at 1.83 Å, where S had 2 Ga at 2.20 Å, and lies 1.2 Å off the site.", "At a charge of −3 it or the atoms near it can rearrange, but the best such structure that was found misses being stable by 0.15 eV where it comes nearest: it has 2 Ga at 2.01 to 2.28 Å, where S had 2 Ga at 2.20 Å, and lies 2.3 Å off the site.", "At a charge of −1 the defect can capture a hole from the valence-band top, which frees 1.59 eV. Its luminescence isn't settled, since with the atoms held the charge of 0 didn't stay on the defect, so these numbers are only for information. The atoms then move, by 12.1 amu^½ Å in mass-weighted distance, and give 1.27 eV to phonons, so the emission peaks at 0.32 eV. Of that relaxation, 0.08 eV is the correction for the cell's size, mostly for the ions' polarisation beyond it. The motion and its forces are only those within the cell. By the forces that set off that motion, the phonons' mean energy is 7 meV, and so the Huang–Rhys factor is 176. That makes the band 0.23 eV wide at half its height in the cold, and 0.61 eV at 300 K. The two states' parabolas cross 0.02 eV up, which is the classical barrier to capture without light. Any error in HSE06's gap passes into these energies. This capture is at the level (0/−1), 1.59 eV above the valence-band top and 1.35 eV below the conduction-band bottom. That isn't among the levels above, since the state at a charge of 0 misses being stable by 0.28 eV where it comes nearest. In that state, with one unpaired electron and 48% of the atoms' spin on one Ga, it has 2 Ga at 1.85 to 2.17 Å, where S had 2 Ga at 2.20 Å, and lies 0.7 Å off the site.", "F₂ is taken as no richer than at 1000 K and 1 bar, and all else is at 0 K. With the Fermi level less than 0.64 eV above the valence-band top its energy is below zero, so it would form until it had pushed the Fermi level back.", "The size correction reaches 1.9 eV, so the energy at a charge of −3 is less sure. Only the nearest neighbours are listed, so longer bonds may be left out. HSE06 often makes so wide a gap too narrow, by a few tenths of an eV or, in the widest, by over 2 eV, so levels may lie further from one edge or both than is given, and one just inside the true gap may be missed. The edges' error also passes into the formation energies of charged states, and of those with a shallow or localised carrier."]}, "run_times": {"this_property": ["Our DFT code, r²SCAN single point (10 atoms, 48 k-points): 10 s on 4 vCPUs (AMD EPYC).", "Our DFT code, HSE06 single point with band energies (10 atoms, 48 k-points, bands at 3 k-points): 65 s on 16 vCPUs (AMD EPYC).", "Our DFT code, r²SCAN single point with band energies (10 atoms, 100 k-points, bands at 4 k-points): 10 s on 4 vCPUs (AMD EPYC).", "Our DFT code, r²SCAN DFPT Γ-point phonons, permittivity and Born charges with their ground state (10 atoms, 72 k-points, further k-points of its own for the field's response): 42 s on 16 vCPUs (AMD EPYC).", "pydefect, finite-size charge corrections, 22 runs: 2 to 4 s each on 4 vCPUs, summing to 57 s.", "Its runs, timed or not, include those on the perfect crystal, and any on an element, but not those behind its hull of competing phases."]}}